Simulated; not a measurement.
{"formula": "Ag3RhF6", "space_group": "P2_1/c", "property": "band gap", "method": {"name": "HSE06, without phonons or spin–orbit coupling, but for the values that name the coupling", "program": "dft", "known_error": "In our tests on 13 compounds of Ru, Rh or Os without moments, to which it gave under 2.3 eV, HSE06's gap was always wider than the measured one, by 0.35 eV on average."}, "notes": ["If this gap lies between the filled and the empty d levels of Rh, excitations within that shell can absorb light far below it."], "structure": {"cell": {"a": 5.704, "b": 6.183, "c": 9.381, "beta": 121.79}, "sites": [["Ag", "2a", 0, 0, 0], ["Ag", "4e", 0.2074, 0.0722, 0.7479], ["Rh", "2d", 0.5, 0, 0.5], ["F", "4e", 0.1669, 0.1651, 0.4521], ["F", "4e", 0.2652, 0.7359, 0.4212], ["F", "4e", 0.4072, 0.0644, 0.2683]], "relaxed_in": "r²SCAN", "starting_structure": "a guess, made by putting other elements into another crystal's structure, and relaxing or resizing it with learned potentials"}, "values": {"band_gap_eV": 3.02, "gap_type": "direct", "valence_top_at": "Γ", "conduction_bottom_at": "Γ", "least_direct_gap_eV": 3.02, "band_gap_with_spin_orbit_eV": 2.98}, "ground_state": {"method": "r²SCAN", "program": "dft", "energy_above_hull_meV_per_atom": 0, "band_gap_eV": 1.37, "magnetic_order": "none"}, "notes_on_the_results": {"notes": ["The gap with spin–orbit coupling is HSE06's, less the 0.04 eV that the coupling takes from the gap in r²SCAN on this structure."]}, "run_times": {"this_property": ["HSE06 single point with band energies (20 atoms, 60 k-points, bands at 6 k-points): 46 s on 16 vCPUs (AMD EPYC).", "r²SCAN+SOC single point with band energies (20 atoms, 36 k-points, with a search for the band edges over many further k-points): 15 s on 16 vCPUs (AMD EPYC).", "Together these used 16 vCPU-minutes.", "Of these, the runs added for a study of the band edges with spin–orbit coupling (methods run: r²SCAN+SOC) used 4.0 vCPU-minutes.", "A calculation may also rest on runs that weren't added for it."]}}